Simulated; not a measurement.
{"formula": "NaCdAs", "space_group": "Pnma", "property": "point defect", "of": {"defect": "interstitial Na"}, "method": {"name": "r²SCAN supercell at one k-point, searched from several starting structures in PBEsol, corrected for its size, and set against HSE06's band edges", "program": "VASP 6.6.1, with our DFT code for the band edges and the permittivity, and pydefect 0.10.1 for the correction", "known_error": "This sort of defect wasn't checked systematically, but donors' levels deeper than 0.1 eV were 0.4 eV from measured ones on average, and anion vacancies' 0.6 eV; formation energies were 0.5 eV off for Schottky and Frenkel pairs, nearly all in halides, and a like calculation of neutral oxygen vacancies was 0.8 eV off; those tests had no host whose gap r²SCAN closes."}, "notes": ["Aligned by the mean electrostatic potential, HSE06's valence-band top lies 0.16 eV below r²SCAN's, and its conduction-band bottom 0.01 eV below r²SCAN's, whose gap is 0.08 eV with the supercell's settings. Unless it is said below, a deep level stays put while those edges move, so its depth changes by that edge's shift."], "caution": "Some of these results are doubtful; see the notes after them.", "values": {"host_band_gap_eV": 0.23, "stable_charges": [1, 0], "transition_levels": [{"charges": "+1/0", "above_valence_band_eV": 0.23, "below_conduction_band_eV": 0.0, "kind": "shallow donor"}], "formation_energy_with_fermi_level_at_valence_band_top_eV": {"+1": 0.83, "0": 1.06}, "formation_energy_with_fermi_level_in_mid_gap_eV": 0.94, "growth_for_these_energies": {"favours_the_defect": "most", "chemical_potentials_from_elements_at_0_K_eV": {"Na": -0.37}, "in_equilibrium_with": ["solid Na₃As from the Materials Project", "solid Na₂Cd₁₁ from the Materials Project"]}, "opposite_growth": {"chemical_potentials_from_elements_at_0_K_eV": {"Na": -1.17}, "in_equilibrium_with": ["solid NaCd₄As₃ from the Materials Project", "solid CdAs₂ from the Materials Project"], "adds_to_formation_energy_eV": 0.8}}, "structure": {"cell": {"a": 7.549, "b": 4.461, "c": 8.071}, "sites": [["Na", "4c", 0.018, 0.25, 0.1741], ["Cd", "4c", 0.1507, 0.25, 0.5749], ["As", "4c", 0.2782, 0.25, 0.8912]], "relaxed_in": "r²SCAN", "starting_structure": "a measured one from the Crystallography Open Database"}, "ground_state": {"method": "r²SCAN", "program": "our DFT code", "energy_above_hull_meV_per_atom": 0, "magnetic_order": "none"}, "notes_on_the_results": {"notes": ["Charges from +1 to −1 were calculated, in a supercell of 48 atoms whose images lie 11.1 Å apart. There, at one mean-value k-point, away from Γ, VASP relaxed seven defect structures with PBEsol, and then, with r²SCAN, the best at each charge that the defect held. A relaxation stops, often at its first step in the second functional, once it is predicted to gain under 4 meV more in the first or 8 meV in the second, and that gain is counted. One that runs out of steps may have up to 50 meV left. The size correction (after Kumagai and Oba) uses a static permittivity of 22, from our DFT code's perturbation theory with r²SCAN. That functional gives this crystal a direct gap of only 0.09 eV, so the permittivity is a rough one, from a coarse k-mesh that avoids the points of high symmetry.", "The level (+1/0) is shallow: no deeper state of its electron was found by a search that began in PBEsol, and a hydrogen-like model with a calculated band mass of 0.056 free-electron masses binds it by under 0.01 eV.", "At a charge of +1, it has 3 Na at 2.61 to 2.82 Å, 2 Cd at 2.71 to 3.17 Å and 4 As at 2.71 to 3.04 Å.", "From its element at 0 K, whatever else that would form, it costs 0.37 eV less.", "With the Fermi level at the valence-band top, the formation energy is 3.66 eV at a charge of −1. By these runs that charge is never stable, and in a larger cell the defect may not keep it.", "Only its likeliest places were calculated, so a lower one may have been missed. With so narrow a gap in r²SCAN the bands are far from parabolic, so the band mass is rough, and so is a shallow level's depth. Only the nearest neighbours are listed, so longer bonds may be left out.", "The remaining notes are on the crystal's structure and ground state.", "Learned potentials relaxed some other structures of this formula and put them higher, and DFT didn't calculate them, so one may still be lower.", "In r²SCAN, a gap as narrow as this crystal's is often half the real one, or less."]}, "run_times": {"this_property": ["Our DFT code, r²SCAN single point (12 atoms, 45 k-points): 13 s on 4 vCPUs (AMD EPYC).", "Our DFT code, HSE06 single point (12 atoms, 54 k-points): 41 s on 16 vCPUs (AMD EPYC).", "Our DFT code, HSE06 single point with band energies, 2 runs (12 atoms, 54 k-points, bands at 4 k-points): 80 to 98 s each on 16 vCPUs (AMD EPYC).", "Our DFT code, r²SCAN single point with band energies (12 atoms, 72 k-points, bands at 4 k-points): 19 s on 4 vCPUs (Intel Xeon).", "Our DFT code, r²SCAN DFPT permittivity and Born charges with their ground state (12 atoms, 45 k-points): 3.4 min on 16 vCPUs (AMD EPYC).", "Our DFT code, r²SCAN DFPT Γ-point phonons with their ground state (12 atoms, 45 k-points): 11 min on 16 vCPUs (AMD EPYC).", "pydefect, finite-size charge corrections, 7 runs: 2 to 3 s each on 4 vCPUs (Intel Xeon), summing to 16 s.", "Its runs, timed or not, include those on the perfect crystal, and any on an element, but not those behind its hull of competing phases."]}}